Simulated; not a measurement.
{"formula": "TlInP2Se6", "space_group": "P-1", "property": "relaxed structure and ground state", "method": {"name": "PBE", "program": "dft", "in_general": "The crystal is relaxed with density functional theory in a plane-wave PAW code, using PBE, a GGA functional, with spin. DFT starts from a learned potential's guess (PET-MAD or PET-OMat) where that lies near the starting structure, and from the starting structure too where the guess goes far. A few collinear magnetic orders are tried wherever a moment survives, and the relaxation keeps the starting symmetry unless such an order lowers it. All this is at 0 K, for perfectly ordered crystals, without zero-point energy, spin–orbit coupling, a Hubbard U or long-range dispersion forces.", "caveats": ["Spin–orbit coupling, which is left out, may narrow this gap. In our tests on 202 insulators with thallium, pooled over methods from PBE and r²SCAN to hybrids and G₀W₀, it took 0.15 eV off the gap in the median, and up to 1.0."]}, "structure": {"cell": {"a": 6.601, "b": 8.327, "c": 12.338, "alpha": 103.58, "beta": 94.29, "gamma": 107.59}, "sites": [["Tl", "2i", 0.1705, 0.2981, 0.0342], ["In", "2i", 0.2898, 0.0703, 0.5921], ["P", "2i", 0.1033, 0.6874, 0.2889], ["P", "2i", 0.1963, 0.9484, 0.2437], ["Se", "2i", 0.0148, 0.2539, 0.5427], ["Se", "2i", 0.102, 0.9831, 0.771], ["Se", "2i", 0.1489, 0.5074, 0.8387], ["Se", "2i", 0.3188, 0.921, 0.0856], ["Se", "2i", 0.3983, 0.6154, 0.3026], ["Se", "2i", 0.4482, 0.1369, 0.3901]], "relaxed_in": "PBE", "starting_structure": "a measured one from the Crystallography Open Database", "before_relaxation": {"space_group": "P-1", "cell": {"a": 6.431, "b": 7.5, "c": 12.124, "alpha": 100.55, "beta": 93.74, "gamma": 113.45}, "sites": [["Tl", "2i", 0.1888, 0.3281, 0.0387], ["In", "2i", 0.2938, 0.0696, 0.5937], ["P", "2i", 0.066, 0.6531, 0.2967], ["P", "2i", 0.1999, 0.946, 0.2467], ["Se", "2i", 0.0563, 0.285, 0.5373], ["Se", "2i", 0.0946, 0.9807, 0.7765], ["Se", "2i", 0.2043, 0.5604, 0.8306], ["Se", "2i", 0.329, 0.9095, 0.0897], ["Se", "2i", 0.3573, 0.5744, 0.3171], ["Se", "2i", 0.4689, 0.1586, 0.39]]}}, "values": {"volume_Å3_per_atom": 31.03, "density_g_per_cm3": 4.58, "formation_energy_eV_per_atom": -0.294, "band_gap_eV": 1.46, "least_direct_gap_eV": 1.6, "magnetic_order": "none"}, "measured": ["Measured at 175 K: a = 6.431 Å, b = 7.500 Å, c = 12.124 Å, α = 100.55°, β = 93.74° and γ = 113.45° (McGuire et al., Chemistry of Materials, 2005; COD 4000513). The relaxed volume is 19.1% larger. In the measured cell, the relaxed fractional coordinates put the farthest atom 0.45 Å from its measured place. One P atom's nearest P in the measured crystal lies at 2.23 Å, and in the relaxed one those two lie 2.29 Å apart. One In atom's 6 nearest Se in the measured crystal lie at a mean of 2.76 Å, and in the relaxed one the same atoms lie at a mean of 2.81 Å. Either the calculation or the measurement may be at fault, since published coordinates are often much less sure than the cell."], "notes_on_the_results": {"notes": ["Relaxed TlInP₂Se₆: space group P-1, 20 atoms in the primitive cell, 31.03 Å³ per atom, 4.58 g/cm³", "Neighbours: Tl has 6 Se at 3.23 to 3.73 Å [1 more Se at 3.90 Å]. In has 6 Se at 2.74 to 2.88 Å [InSe₆ octahedron, angles 83 to 102°]. P1 and P2 have 3 Se at 2.16 to 2.27 Å and 1 P at 2.29 Å. Se1 and Se6 have 1 P at 2.27 Å and 2 In at 2.82 to 2.88 Å. Se2 and Se5 have 1 P at 2.21 to 2.22 Å, 1 In at 2.74 to 2.75 Å (P–Se–In 103°) and 1 Tl at 3.56 to 3.60 Å. Se3 has 1 P at 2.16 Å and 2 Tl at 3.30 and 3.31 Å. Se4 has 1 P at 2.16 Å and 2 Tl at 3.23 and 3.73 Å. The shortest Tl–P distance is 3.78 Å and In–In 3.99 Å.", "The strongest bonds, judged by their lengths, form layers, and the shortest contact between those is Se–Se at 3.48 Å.", "DFT ends in this structure both from the starting structure and from a learned potential's guess.", "Formation energy: −0.294 eV per atom, from hcp Tl (space group P6_3/mmc), tetragonal In (space group I4/mmm), black P (space group Cmce; measured enthalpies usually start from red P or else from white P, which lies higher) and trigonal Se (space group P3_121).", "Magnetism: no moments survive from a start with parallel spins.", "Band gap (PBE): 1.46 eV, indirect, from a point near k = (0.4, −0.05, 0.35) to a point near k = (0.01, −0.01, 0.34). The least direct gap is 1.60 eV, at a point near k = (0.01, −0.01, 0.34). Spin–orbit coupling, which is left out, may narrow this gap. In our tests on 202 insulators with thallium, pooled over methods from PBE and r²SCAN to hybrids and G₀W₀, it took 0.15 eV off the gap in the median, and up to 1.0. Here k is in the reciprocal axes of the conventional cell."]}, "run_times": {"this_calculation": ["PBE single point, 2 runs (20 atoms, 18 k-points, spin-polarised): 19 to 26 s each on 4 vCPUs (AMD EPYC).", "PBE relaxation, 5 runs (20 atoms): from 7 s (18 k-points, 2 steps) to 21 s (18 k-points, 14 steps) on 16 vCPUs (AMD EPYC), summing to 70 s.", "PBE single point with band energies, 2 runs (20 atoms, 18 k-points): 15 s (bands at 61 k-points) and 17 s (bands at 110 k-points) on 16 vCPUs (AMD EPYC).", "PBE single point with band energies (20 atoms, 18 k-points, bands at 15 k-points): 21 s on 4 vCPUs (AMD EPYC).", "Together these used 32 vCPU-minutes."]}}